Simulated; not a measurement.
{"formula": "La3Al2TiO9", "space_group": "C2/m", "property": "magnetic ordering temperature, exchange couplings and magnons", "method": {"name": "r²SCAN+U (U = 1.4 eV on Ti) fit to collinear orders' energies, with a classical Monte Carlo", "program": "The DFT code and UppASD 6.0.2", "known_error": "On oxides and fluorides with a U it was mostly too low, and came within a quarter of the measured ordering temperature for 7 of 9 in our first test but only 1 of 11 in a second, where it gave 0.1 to 2 times the measured one, and it was far too high for a ferromagnetic iodide."}, "notes": ["The couplings are from the energies of collinear orders, with the relaxed crystal held. 15 runs were made, in cells of up to 60 atoms. The k-meshes have 30 to 60 points.", "The magnons are from linear spin-wave theory without anisotropy.", "The Curie–Weiss temperature is much rougher than an ordering temperature, and can have the wrong sign where couplings compete.", "A coupling's neighbours are the number of such pairs that an atom of its first site has, on average.", "With the same couplings, quantum spins S would have mean-field and Curie–Weiss temperatures (S + 1)/S times as large as these classical ones.", "With a U the couplings and magnons may still be too strong. Classical spins order too low, which can hide that in the temperature.", "The remaining notes are on the crystal's structure and ground state.", "r²SCAN+U can choose the wrong magnetic order, or give one to a crystal that really has none.", "A U can give moments to a compound with one d electron that really has none, as it does the metal SrVO₃, and VO₂, whose ions really pair.", "With a U, an order of the d orbitals can distort a crystal far more than it really does."], "values": {"neel_temperature_K": 8.0, "mean_field_temperature_K": 12, "curie_weiss_temperature_K": -12, "model_keeps_the_order": true, "magnon_bandwidth_meV": 6.4, "fastest_magnon_speed_km_per_s": 4.0, "slowest_magnon_speed_km_per_s": 2.0, "mean_spins_with_what_they_induce_μB": {"Ti": 1.0}, "chief_couplings": [{"pair": "Ti–Ti", "distance_Å": 5.38, "neighbours": 2, "spins": "parallel", "J_meV": 0.05}, {"pair": "Ti–Ti", "distance_Å": 5.44, "neighbours": 4, "spins": "opposed", "J_meV": -0.66}, {"pair": "Ti–Ti", "distance_Å": 6.71, "neighbours": 2, "spins": "opposed", "J_meV": -0.12}, {"pair": "Ti–Ti", "distance_Å": 8.6, "neighbours": 4, "spins": "opposed", "J_meV": -0.04}, {"pair": "Ti–Ti", "distance_Å": 8.63, "neighbours": 4, "spins": "parallel", "J_meV": -0.02}]}, "structure": {"cell": {"a": 9.456, "b": 5.38, "c": 6.712, "beta": 90.16}, "sites": [["La", "2a", 0, 0, 0], ["La", "4i", 0.3346, 0, 0.6716], ["Al", "4i", 0.3332, 0, 0.1612], ["Ti", "2c", 0, 0, 0.5], ["O", "2b", 0, 0.5, 0], ["O", "4e", 0.25, 0.25, 0], ["O", "4i", 0.1744, 0, 0.3267], ["O", "8j", 0.0842, 0.2547, 0.6781]], "relaxed_in": "r²SCAN+U (U = 1.4 eV on Ti)", "starting_structure": "a calculated one from the Alexandria database"}, "ground_state": {"method": "r²SCAN+U", "program": "dft", "energy_above_hull_meV_per_atom": 37, "magnetic_order": "antiferromagnetic"}, "notes_on_the_results": {"notes": ["They are fitted to E = −Σ J e·e over pairs of unit vectors, so a positive J favours parallel spins. There are 6 couplings, out to 8.6 Å, which take in those of longer bonds. Of the couplings, 1 is too small to tell from none, and taken as none. The fit misses the energies by 0.02 meV per spin, where those energies span 3.1 meV per spin.", "All of one atom's couplings add up to: Ti +3.08 meV. In such a sum each counts as positive where it favours this order. In the model, parallel spins lie 3.1 meV per spin above this order, with the structure held.", "In the model this order is stable against every small turn, so no spiral, canting or other order lies lower.", "The remaining notes are on the crystal's structure and ground state.", "The crystal's relaxation began in space group P-3m1 with 15 atoms in the primitive cell, and didn't keep that symmetry."]}, "run_times": {"this_property": ["r²SCAN+U single point, 15 runs (spin-polarised): from 12 s (30 atoms, 60 k-points) to 52 s (60 atoms, 36 k-points) on 16 vCPUs (AMD EPYC), summing to 7.9 min.", "UppASD, classical Heisenberg Monte Carlo temperature scan with the model's ground state and spin waves (2 spins and 16 couplings per cell, supercells of some thousands of spins): 39 s on 16 vCPUs (AMD EPYC).", "Together these used 2.3 vCPU-hours."]}}